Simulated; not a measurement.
{"material": "amorphous In₂O₃", "defect": "Se in place of O", "method": "These results are calculated by density functional theory, in the hybrid HSE06 unless a key names another functional. The film is modelled by 6 periodic cells, with no surface, which were chosen from 8 for a low energy and a wide gap. First the learned potential PET-MAD-S 1.6 quenched them from the melt at about 60 K/ps, with springs to keep hot anions from pairing. r²SCAN then aged each by keeping whichever of over 100 local disturbances lowered it, and r²SCAN+rVV10 relaxed it to zero stress. Plain r²SCAN then relaxed its atoms once more. Each site is a random O atom of a cell. The film only relaxes about the defect, and isn't melted or annealed with it, so an impurity that was there during growth may be bonded otherwise. Our plane-wave PAW DFT code relaxed each charge at fixed volume and spin, first in r²SCAN (500 eV) from distorted starts and from the neighbouring charges' structures, and then in HSE06 (450 eV) from the best of those, at the k-point (¼, ¼, ¼), with Γ too for the band edges. Spin–orbit coupling and zero-point motion are left out. Charged cells have Kumagai and Oba's correction, and vertical levels that of Gake et al., both in our own code, with the film's dielectric constants from perturbation theory in r²SCAN, at Γ in one to three of its cells.", "known_error": "In our tests, mostly on vacancies, H and main-group guests in oxides and nitrides, a site's thermodynamic level in HSE06 moved by 0.05 eV in VASP at the same structures (root mean square), by 0.2 in a cell four times as large, and by 0.2 with 60% more starts, which moved a mean of six sites by 0.1. Most hardly moved, and a few by 1 eV or more. Those starts moved HSE06's vertical levels by 0.4 eV, and formation energies in both HSE06 and r²SCAN by 0.2, apart from two sites in Si₃N₄. Where we compared them, HSE06's gaps of such cells lay from about 1.5 eV under measured ones (SiO₂ and AlN) to about 1 over (Nb₂O₅), so whether a level near an edge is in a real film's gap isn't settled.", "check_against_measurements": "In HSE06, eleven vertical levels in amorphous oxides were 0.9 eV from measured absorption, photoemission and detrapping energies (root mean square), which misses our bar of 0.6, though an absorption also has the attraction that these leave out. The error in a change was 1.2 eV, against 2.1 for predicting none. HSE06's thermodynamic levels in two silicate glasses failed against redox potentials in melts: under 80% of pairs were in order, and changes were worse than predicting none. A melt compensates each charge and these cells don't, and the errors follow the defect's charge, by about 1 eV for each unit.", "definitions": "A level is the Fermi level at which two relaxed charges are equal in energy, whatever barrier lies between them. A vertical level keeps the atoms of its first charge, and has no attraction between electron and hole. Each method's edges are its own highest filled and lowest empty levels of the same cell with nothing added. They can be tail states, and they and the film's own traps can lie on the miscoordinated atoms that a fast quench leaves. U is the level at which a charge gains an electron less that at which it loses one. It is given only at sites where every carrier is on or beside the defect, so its mean needn't be the difference of the mean levels. A carrier counts as spread if under about half of it lies in a sphere of 15 atoms' volume. So small a cell can't hold a shallow, hydrogen-like state. A state with no unpaired electron is spin-restricted. Each method has its own state of each charge, which is the lowest that it found, except that one with a spread carrier has to be 0.7 eV lower to count, and one with a carrier trapped elsewhere 0.5 eV. Charges that weren't tried can be lower, as the film itself can trap further carriers. A bond is any contact within 0.45 Å of the covalent radii's sum that no third atom bridges at over 80°. Formation energies have the Fermi level at the method's own valence edge, and exchange atoms with trigonal Se and O₂ molecules. They leave out what the glass itself gained, where undoing the defect shows a gain.", "charges_tried": ["+2", "+1", "0", "−1"], "sites": 6, "levels": [{"charges": "+2/+1", "above_valence_edge_in_hse06_ev": {"mean": 2.45, "standard_deviation": 0.23, "sites": 6}, "below_conduction_edge_in_hse06_ev": {"mean": -0.32, "standard_deviation": 0.33, "sites": 6}, "above_valence_edge_by_site_in_hse06_ev": [2.25, 2.65, 2.4, 2.19, 2.38, 2.8], "above_valence_edge_in_r2scan_ev": {"mean": 1.44, "standard_deviation": 0.18, "sites": 6}, "notes_on_hse06": ["At all 6 sites it lies above the conduction edge, so charge +1 is at best metastable."]}, {"charges": "+1/0", "above_valence_edge_in_hse06_ev": {"mean": 1.28, "standard_deviation": 0.23, "sites": 6}, "below_conduction_edge_in_hse06_ev": {"mean": 0.85, "standard_deviation": 0.18, "sites": 6}, "above_valence_edge_by_site_in_hse06_ev": [1.58, 1.36, 1.23, 0.98, 1.43, 1.07], "above_valence_edge_in_r2scan_ev": {"mean": 0.63, "standard_deviation": 0.24, "sites": 6}, "notes_on_hse06": ["At 1 of the 6 sites neither charge is the lowest anywhere in the gap."]}, {"charges": "0/−1", "above_valence_edge_in_hse06_ev": null, "below_conduction_edge_in_hse06_ev": null, "above_valence_edge_by_site_in_hse06_ev": [null, null, null, null, null, null], "notes_on_hse06": ["At all 6 sites there is no value, as a carrier is spread over the cell at charge −1."]}, {"charges": "+2/0", "above_valence_edge_in_hse06_ev": {"mean": 1.86, "standard_deviation": 0.15, "sites": 6}, "below_conduction_edge_in_hse06_ev": {"mean": 0.26, "standard_deviation": 0.2, "sites": 6}, "above_valence_edge_by_site_in_hse06_ev": [1.91, 2.01, 1.82, 1.59, 1.9, 1.93], "above_valence_edge_in_r2scan_ev": {"mean": 1.03, "standard_deviation": 0.14, "sites": 6}, "notes_on_hse06": ["At 1 of the 6 sites it lies above the conduction edge, so charge 0 is at best metastable."]}], "vertical_levels": [{"from_charge": "+1", "to_charge": "+2", "above_valence_edge_in_hse06_ev": {"mean": 0.13, "standard_deviation": 0.16, "sites": 5}, "below_conduction_edge_in_hse06_ev": {"mean": 1.98, "standard_deviation": 0.12, "sites": 5}, "above_valence_edge_by_site_in_hse06_ev": [0.29, 0.2, 0.23, -0.07, null, -0.02], "notes_on_hse06": ["At 2 of the 6 sites it lies within the valence band.", "At 1 of the 6 sites there is no value, as a carrier lay away from the defect, the orbital nearest the gap wasn't the defect's, the changed state wasn't found on it, or a calculation failed. The mean leaves such sites out."]}, {"from_charge": "+1", "to_charge": "0", "above_valence_edge_in_hse06_ev": {"mean": 2.55, "standard_deviation": 0.23, "sites": 6}, "below_conduction_edge_in_hse06_ev": {"mean": -0.43, "standard_deviation": 0.15, "sites": 6}, "above_valence_edge_by_site_in_hse06_ev": [2.85, 2.4, 2.7, 2.36, 2.7, 2.28], "notes_on_hse06": ["At all 6 sites it lies within the conduction band."]}, {"from_charge": "0", "to_charge": "+1", "above_valence_edge_in_hse06_ev": {"mean": 0.25, "standard_deviation": 0.16, "sites": 6}, "below_conduction_edge_in_hse06_ev": {"mean": 1.87, "standard_deviation": 0.17, "sites": 6}, "above_valence_edge_by_site_in_hse06_ev": [0.43, 0.39, 0.3, 0.0, 0.18, 0.2]}], "u_by_charge_in_hse06_ev": {"+1": {"mean": -1.17, "standard_deviation": 0.35, "sites": 6}}, "states_in_hse06": [{"charge": "+2", "sites_by_where_its_carriers_lie": {"on or beside the defect": 6}, "sites_where_it_is_the_lowest_of_the_charges_tried_somewhere_in_the_gap": 6, "sites_by_unpaired_electrons": {"0": 6}, "sites_with_a_new_bond_between_anions": {"O–Se": 6}, "bonds_of_the_added_Se": {"In": {"mean_number": 2.5, "mean_length_angstrom": 2.74}, "O": {"mean_number": 1.0, "mean_length_angstrom": 1.84}}, "formation_energy_in_r2scan_ev": {"mean": 1.46, "standard_deviation": 0.47, "sites": 6}}, {"charge": "+1", "sites_by_where_its_carriers_lie": {"on or beside the defect": 6}, "sites_where_it_is_the_lowest_of_the_charges_tried_somewhere_in_the_gap": 0, "sites_by_unpaired_electrons": {"1": 6}, "sites_by_element_with_most_spin": {"Se": 6}, "spin_on_the_added_Se_where_the_state_has_unpaired_electrons": {"mean": 0.51, "standard_deviation": 0.1, "sites": 6}, "bonds_of_the_added_Se": {"In": {"mean_number": 3.8, "mean_length_angstrom": 2.72}}, "formation_energy_in_r2scan_ev": {"mean": 2.89, "standard_deviation": 0.35, "sites": 6}}, {"charge": "0", "sites_where_it_is_the_lowest_of_the_charges_tried_somewhere_in_the_gap": 5, "sites_by_unpaired_electrons": {"0": 6}, "bonds_of_the_added_Se": {"In": {"mean_number": 4.2, "mean_length_angstrom": 2.63}}, "formation_energy_in_r2scan_ev": {"mean": 3.53, "standard_deviation": 0.22, "sites": 6}}, {"charge": "−1", "sites_by_where_its_carriers_lie": {"some spread over the cell": 6}, "sites_where_it_is_the_lowest_of_the_charges_tried_somewhere_in_the_gap": 0}], "film": {"cells": 6, "atoms_in_a_cell": {"In": 42, "O": 63}, "atoms_of_all_its_cells_by_number_of_bonds_in_r2scan": {"In": {"4": 3, "5": 90, "6": 153, "7": 6}, "O": {"3": 90, "4": 288}}, "density_in_r2scan_rvv10_g_per_cm3": 7.04, "static_dielectric_constant_in_r2scan": 15.31, "electronic_dielectric_constant_in_r2scan": 4.63, "gap_in_hse06_ev": 2.12, "gap_in_r2scan_ev": 1.12, "cells_found_to_trap_one_hole_stably_with_nothing_added_in_hse06": "6 of 6", "level_of_that_hole_above_valence_edge_in_hse06_ev": {"mean": 0.68, "standard_deviation": 0.09, "sites": 6}, "cells_found_to_trap_one_electron_stably_with_nothing_added_in_hse06": "0 of 6"}, "run_times": ["a batch of r²SCAN relaxations in our DFT code, 127 runs (105 atoms): 16 to 855 s each on 16 vCPUs (AMD EPYC, Intel Xeon).", "a batch of r²SCAN single points in our DFT code, 6 runs (105 atoms): 11 to 14 s each on 16 vCPUs (AMD EPYC).", "a batch of HSE06 relaxations in our DFT code, 41 runs (2 to 105 atoms): 22 to 1,329 s each on 16 vCPUs (AMD EPYC).", "a batch of HSE06 single points in our DFT code, 12 runs (105 atoms): 35 to 705 s each on 16 vCPUs (AMD EPYC)."]}